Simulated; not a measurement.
{"material": "amorphous SiO₂/largely crystalline HfO₂ with an oxide layer of P", "family": "dipole layers between amorphous silica and largely crystalline hafnia", "design": {"dopant": "P", "codopant": null, "share": 50}, "added_cations_1e14_per_cm2": {"P": 7.26}, "method": "Learned potentials made this structure. NEP89 quenched the two films, and PET-MAD relaxed them, and then, with every mass set to 25 u, melted the middle of the stack at 5000 K, held it at 3200 K for 4.5 ps, cooled it to 1400 K in 9 ps and then to 100 K, and relaxed it. r²SCAN at 500 eV (PAW, Γ point, dipole correction) then relaxed it for up to 12 steps, towards 0.12 eV/Å. Atoms tagged 0 stayed where the potentials put them, and those tagged 2 moved as one body. The undoped stacks' and crystalline oxides' values were calculated beforehand in the DFT code, with the same PAW files. A threshold shift is the vacuum step of a blank, which is the same stack with a layer of HfO₂, less this stack's. In trials with P alone, no chain of bonds joined the silica to the hafnia in 3 of 16 cells. The shift of such a cell is that of two separate faces with the oxide between them, and not of a bonded gate stack.", "check_against_measurements": "This method missed its check: for six elements, differences between mean shifts were 0.32 V off, where 0.25 was allowed and predicting no change gives 0.44. That supports a large change's direction, and not its size. The other quantities are unchecked. No measured shift was compared for P.", "limits": "There is no silicon channel, gate metal or fixed charge, and the layer was put at the interface by hand. The potentials have no explicit long-range electrostatics. PET-MAD's energies favour large dipoles more than r²SCAN's do, so it probably exaggerates differences between layers. The slab's free faces can set its gap. The melt's height is fixed by an assumed volume for each oxide, which the added thickness mostly repeats.", "note": "This is one small glass. Its step scatters from glass to glass by 0.6 to 1.2 V, depending on the layer, so only the mean of many is a prediction. A state's shares are as the DFT code divides it among the atoms, and another division would give other shares.", "zero_of_the_shifts": "The blank only adds HfO₂ to HfO₂, which should shift nothing, yet its vacuum step lies 0.26 ± 0.05 V from that of the stack with no layer, for an unknown cause. So the zero of these shifts is unsure by about that much, and those from the blank were mostly more negative than the measured ones.", "threshold_shift_of_all_cells_V": {"mean": -0.386, "standard_error": 0.126, "cells": 123, "mean_from_the_stack_with_no_layer": -0.117}, "r2SCAN": {"vacuum_step_hafnia_less_silica_eV": -1.08, "slab_gap_eV": 4.244, "highest_filled_state_shares": {"Si": 0.0, "O": 0.95, "Hf": 0.05, "P": 0.0}, "lowest_empty_state_shares": {"Si": 0.0, "O": 0.38, "Hf": 0.62, "P": 0.0}, "threshold_shift_V": -0.546, "largest_force_left_eV_per_angstrom": 0.077, "dopants": {"P": {"effective_coordination_number": 3.88, "oxygen_bond_angstrom": 1.536, "share_of_its_oxygens_on_Si": 0.21, "share_of_its_oxygens_on_Hf": 0.5}}, "Si_O_Si_bridges": 44, "oxygens_on_one_Si": 8, "O_O_bonds": 0}, "structure_from_the_learned_potentials": {"cell_angstrom": [10.5, 10.5, 30.0], "elements": "Si Si O O Si O O Si O Si Si Si O O O O Si Si O O O O Si O O O O O Si O Si O O O O O Si O Si O Si O O O O O O O O O Si O Si Si Si Si O Si O O O O O Si Si O O O O O O Si O O O O O O Hf O O O O O Hf O O Hf O Hf O O Hf O O O Hf Hf O Hf Hf O O Hf O O O O Hf Hf O Hf Hf Hf O O O O Hf O O O O O O O Hf O Hf Hf O O Hf O O O O Hf Hf Hf O Hf O O O O O P P P O O O O P O O O O O O P O O P O P O P O O O", "tags": "1001111011100101110100101010010110101001110001111110100011100001001110101122122121122222211111211212222112122221212111122211111121222121212111221111111111111111111111111111", "positions_angstrom": [[7.78, 6.428, 13.82], [10.06, 7.42, 6.135], [2.42, 7.739, 7.273], [3.832, 7.657, 9.376], [2.484, 1.744, 11.732], [0.625, 3.485, 9.252], [6.14, 6.164, 9.409], [6.4, 3.985, 6.681], [6.02, 0.479, 13.443], [5.054, 0.166, 12.147], [8.061, 2.74, 11.083], [7.18, 6.887, 5.829], [9.618, 8.591, 7.187], [8.683, 9.597, 15.437], [2.889, 2.609, 8.197], [0.917, 9.491, 9.925], [0.512, 3.811, 10.829], [7.335, 5.055, 9.334], [6.654, 5.325, 5.739], [0.424, 5.387, 11.144], [2.307, 5.9, 5.478], [6.117, 7.909, 5.098], [4.617, 6.308, 9.958], [0.992, 3.598, 6.672], [4.104, 4.739, 9.737], [8.722, 7.001, 5.269], [10.036, 7.753, 10.981], [6.251, 1.048, 8.245], [8.091, 9.01, 7.552], [7.331, 2.504, 12.491], [3.432, 8.661, 8.124], [4.287, 9.26, 12.402], [2.259, 1.04, 10.312], [0.709, 1.144, 8.119], [7.114, 3.872, 10.411], [4.889, 4.062, 7.251], [9.54, 6.24, 11.136], [2.571, 5.163, 7.952], [4.986, 8.916, 5.723], [2.201, 7.859, 11.665], [1.615, 0.193, 9.109], [1.659, 1.026, 12.958], [0.806, 8.001, 5.231], [0.138, 6.085, 6.896], [6.625, 2.439, 6.1], [8.028, 1.433, 10.136], [9.555, 3.291, 11.288], [8.731, 6.186, 12.539], [1.822, 3.208, 11.599], [8.678, 5.833, 9.82], [3.674, 7.753, 12.348], [2.778, 10.134, 8.116], [0.829, 8.616, 11.295], [1.266, 2.675, 8.006], [3.678, 4.028, 8.318], [6.469, 0.862, 6.62], [4.559, 6.659, 11.544], [6.866, 1.811, 13.827], [8.408, 6.755, 15.301], [7.447, 4.266, 7.88], [7.717, 10.283, 6.564], [4.834, 8.659, 7.329], [3.55, 8.438, 5.036], [6.96, 0.377, 9.56], [1.484, 5.181, 6.726], [7.299, 7.582, 7.314], [4.033, 1.459, 12.097], [7.747, 9.535, 9.056], [6.756, 7.678, 13.78], [5.354, 0.035, 5.696], [5.875, 0.061, 10.743], [2.321, 7.546, 5.658], [6.357, 1.211, 18.719], [9.928, 4.815, 18.872], [3.669, 4.249, 24.912], [6.114, 7.743, 24.96], [10.078, 0.557, 21.097], [6.434, 5.991, 23.148], [7.551, 0.743, 23.428], [7.262, 7.577, 17.447], [3.713, 5.988, 22.952], [10.417, 9.561, 19.041], [5.111, 7.848, 20.885], [8.968, 9.491, 22.951], [7.552, 4.242, 23.434], [8.922, 7.744, 24.909], [3.668, 0.744, 24.903], [2.303, 7.74, 23.43], [6.109, 0.739, 24.953], [1.478, 4.336, 19.721], [5.015, 0.734, 20.963], [2.082, 5.125, 14.276], [9.204, 9.203, 20.672], [3.508, 6.114, 16.159], [8.916, 0.745, 24.904], [9.026, 4.24, 16.451], [1.158, 7.806, 18.745], [10.216, 5.991, 24.537], [10.254, 7.16, 17.535], [2.303, 4.242, 23.434], [4.968, 9.489, 24.532], [6.433, 2.493, 23.146], [1.188, 9.492, 23.15], [8.698, 6.035, 17.32], [1.375, 3.383, 17.408], [6.113, 4.238, 24.964], [10.33, 7.534, 20.557], [8.962, 2.496, 22.952], [4.965, 5.99, 24.54], [2.299, 0.743, 23.432], [3.712, 2.499, 22.953], [9.07, 5.814, 20.77], [7.554, 7.741, 23.433], [3.973, 2.448, 20.901], [1.184, 5.991, 23.143], [2.483, 0.964, 21.252], [9.64, 0.935, 12.311], [0.066, 4.372, 21.244], [9.45, 2.651, 21.003], [8.92, 4.249, 24.91], [3.716, 9.489, 22.947], [1.182, 2.492, 23.142], [2.34, 9.187, 19.975], [7.527, 9.502, 19.301], [2.678, 4.021, 21.311], [1.962, 6.146, 19.374], [1.182, 0.458, 19.744], [7.828, 7.677, 21.205], [10.215, 9.491, 24.539], [6.368, 7.462, 19.4], [0.864, 7.739, 24.96], [0.859, 0.743, 24.961], [4.965, 2.492, 24.539], [7.698, 5.958, 19.247], [0.863, 4.239, 24.96], [8.013, 4.168, 21.376], [3.672, 7.742, 24.902], [4.122, 9.512, 20.817], [10.214, 2.492, 24.536], [6.978, 8.401, 15.693], [6.018, 2.881, 14.729], [9.839, 3.074, 17.688], [6.439, 9.49, 23.14], [8.962, 5.993, 22.951], [2.056, 0.998, 17.964], [4.595, 4.856, 14.322], [6.24, 4.919, 16.312], [6.934, 2.133, 19.864], [3.325, 5.784, 14.622], [6.45, 10.19, 18.383], [8.22, 2.69, 19.169], [9.513, 1.179, 16.78], [0.374, 2.393, 19.538], [6.681, 10.163, 16.909], [9.168, 0.514, 15.467], [7.569, 1.358, 21.031], [4.952, 8.156, 16.111], [3.588, 7.149, 13.875], [8.166, 1.438, 14.739], [7.006, 4.965, 13.89], [3.092, 2.958, 19.051], [5.995, 4.431, 14.949], [5.176, 9.473, 18.828], [5.833, 3.119, 20.161], [0.249, 0.382, 13.073], [0.511, 9.39, 12.729], [2.623, 2.399, 17.601], [4.766, 6.788, 18.24], [4.029, 7.361, 17.033], [2.755, 8.095, 17.415], [0.035, 0.501, 14.647], [3.644, 2.465, 16.564]]}, "structure_after_r2SCAN": {"cell_angstrom": [10.5, 10.5, 30.0], "elements": "Si Si O O Si O O Si O Si Si Si O O O O Si Si O O O O Si O O O O O Si O Si O O O O O Si O Si O Si O O O O O O O O O Si O Si Si Si Si O Si O O O O O Si Si O O O O O O Si O O O O O O Hf O O O O O Hf O O Hf O Hf O O Hf O O O Hf Hf O Hf Hf O O Hf O O O O Hf Hf O Hf Hf Hf O O O O Hf O O O O O O O Hf O Hf Hf O O Hf O O O O Hf Hf Hf O Hf O O O O O P P P O O O O P O O O O O O P O O P O P O P O O O", "tags": "1001111011100101110100101010010110101001110001111110100011100001001110101122122121122222211111211212222112122221212111122211111121222121212111221111111111111111111111111111", "positions_angstrom": [[7.524, 6.3, 13.578], [10.06, 7.42, 6.135], [2.42, 7.739, 7.273], [3.868, 7.636, 9.348], [2.391, 1.746, 11.72], [0.593, 3.497, 9.226], [6.17, 6.132, 9.394], [6.4, 3.985, 6.681], [5.94, 0.359, 13.351], [4.946, 0.063, 12.085], [8.127, 2.674, 11.08], [7.18, 6.887, 5.829], [9.618, 8.591, 7.187], [8.502, 9.378, 15.226], [2.889, 2.609, 8.197], [0.901, 9.365, 9.802], [0.523, 3.788, 10.814], [7.39, 5.06, 9.314], [6.654, 5.325, 5.739], [0.338, 5.351, 11.128], [2.307, 5.9, 5.478], [6.117, 7.909, 5.098], [4.647, 6.285, 9.922], [0.992, 3.598, 6.672], [4.125, 4.719, 9.725], [8.722, 7.001, 5.269], [9.98, 7.761, 11.085], [6.251, 1.048, 8.245], [8.091, 9.01, 7.552], [7.322, 2.41, 12.439], [3.432, 8.661, 8.124], [4.165, 9.165, 12.338], [2.108, 0.965, 10.35], [0.709, 1.144, 8.119], [7.29, 3.902, 10.432], [4.889, 4.062, 7.251], [9.486, 6.24, 11.066], [2.571, 5.163, 7.952], [4.986, 8.916, 5.723], [2.176, 7.68, 11.491], [1.571, 0.146, 9.084], [1.377, 1.25, 12.915], [0.806, 8.001, 5.231], [0.138, 6.085, 6.896], [6.625, 2.439, 6.1], [8.001, 1.402, 10.103], [9.668, 3.077, 11.341], [8.532, 6.059, 12.351], [1.924, 3.268, 11.479], [8.729, 5.904, 9.671], [3.609, 7.634, 12.261], [2.778, 10.134, 8.116], [0.854, 8.546, 11.211], [1.266, 2.675, 8.006], [3.678, 4.028, 8.318], [6.469, 0.862, 6.62], [4.591, 6.602, 11.505], [6.786, 1.687, 13.731], [8.14, 6.556, 15.066], [7.447, 4.266, 7.88], [7.717, 10.283, 6.564], [4.834, 8.659, 7.329], [3.55, 8.438, 5.036], [6.925, 0.347, 9.557], [1.484, 5.181, 6.726], [7.299, 7.582, 7.314], [3.909, 1.342, 12.092], [7.725, 9.513, 9.054], [6.544, 7.581, 13.542], [5.354, 0.035, 5.696], [5.784, 0.016, 10.685], [2.321, 7.546, 5.658], [6.096, 0.983, 18.457], [9.676, 4.554, 18.597], [3.434, 3.964, 24.612], [5.879, 7.458, 24.659], [9.863, 0.279, 20.807], [6.199, 5.706, 22.847], [7.316, 0.458, 23.127], [7.045, 7.382, 17.227], [3.478, 5.703, 22.651], [10.166, 9.283, 18.746], [4.884, 7.631, 20.627], [8.733, 9.206, 22.65], [7.316, 3.957, 23.133], [8.687, 7.458, 24.608], [3.433, 0.459, 24.602], [2.067, 7.455, 23.129], [5.874, 0.454, 24.652], [1.263, 4.056, 19.426], [4.792, 0.474, 20.703], [1.812, 4.979, 14.058], [8.974, 8.937, 20.381], [3.281, 5.857, 15.96], [8.68, 0.46, 24.604], [8.73, 3.973, 16.18], [0.904, 7.524, 18.456], [9.981, 5.706, 24.236], [10.003, 6.874, 17.246], [2.067, 3.957, 23.133], [4.732, 9.204, 24.231], [6.198, 2.208, 22.845], [0.953, 9.207, 22.849], [8.423, 5.779, 17.05], [1.142, 3.142, 17.14], [5.878, 3.953, 24.663], [10.094, 7.261, 20.271], [8.726, 2.211, 22.651], [4.73, 5.704, 24.239], [2.064, 0.458, 23.132], [3.477, 2.214, 22.652], [8.84, 5.532, 20.472], [7.319, 7.456, 23.133], [3.742, 2.18, 20.606], [0.948, 5.705, 22.842], [2.262, 0.678, 20.926], [9.446, 0.563, 12.224], [-0.161, 4.093, 20.942], [9.236, 2.372, 20.719], [8.685, 3.964, 24.609], [3.48, 9.204, 22.646], [0.947, 2.206, 22.842], [2.076, 8.908, 19.684], [7.279, 9.291, 19.04], [2.451, 3.743, 21.012], [1.72, 5.87, 19.073], [0.938, 0.18, 19.425], [7.597, 7.408, 20.902], [9.98, 9.205, 24.238], [6.142, 7.211, 19.159], [0.629, 7.454, 24.659], [0.623, 0.458, 24.66], [4.729, 2.206, 24.238], [7.439, 5.678, 18.967], [0.628, 3.954, 24.659], [7.786, 3.887, 21.074], [3.436, 7.457, 24.601], [3.866, 9.271, 20.52], [9.978, 2.207, 24.236], [6.746, 8.219, 15.484], [5.882, 2.754, 14.576], [9.599, 2.851, 17.42], [6.203, 9.205, 22.839], [8.726, 5.708, 22.65], [1.824, 0.739, 17.652], [4.311, 4.595, 14.113], [6.011, 4.859, 16.044], [6.702, 1.89, 19.598], [3.08, 5.573, 14.424], [6.201, 9.962, 18.127], [7.984, 2.43, 18.889], [9.339, 0.874, 16.687], [0.148, 2.126, 19.248], [6.437, 9.964, 16.649], [9.015, 0.277, 15.339], [7.34, 1.086, 20.742], [4.726, 7.914, 15.884], [3.406, 6.954, 13.739], [8.048, 1.277, 14.664], [6.689, 4.87, 13.596], [2.882, 2.674, 18.745], [5.759, 4.305, 14.706], [4.924, 9.244, 18.545], [5.604, 2.875, 19.899], [0.159, 0.288, 12.983], [0.8, 9.418, 12.616], [2.383, 2.143, 17.297], [4.524, 6.56, 18.011], [3.797, 7.127, 16.803], [2.512, 7.862, 17.143], [-0.095, 0.304, 14.554], [3.38, 2.226, 16.239]]}, "run_times": ["melt and quench of 2 cells with the learned potential PET-MAD, 64 runs (172 atoms): 2,562 to 6,478 s each on 4 vCPUs (AMD EPYC, Intel Xeon).", "r²SCAN relaxation, 127 runs (172 atoms): 106 to 929 s each on 16 vCPUs (AMD EPYC, Intel Xeon).", "HSE06 single point, 4 runs (172 atoms): 365 to 768 s each on 16 vCPUs (AMD EPYC, Intel Xeon)."]}